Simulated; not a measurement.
{"title": "C₂H₅* → H* + C₂H₄(g), at two bonded surface atoms (Ga–C₂H₅ and bare P) on GaP(110)", "sort": "β-hydride elimination", "process": "epitaxy on GaP from the vapour, or its doping, pretreatment or contamination", "equation": "C₂H₅* → H* + C₂H₄(g)", "surface": "GaP(110): unreconstructed, and the face of cleavage rather than the usual one of growth. It is clean but for the reacting site. The site is two bonded surface atoms (Ga and P), of which the first bears C₂H₅ and the second nothing. In the equation, * marks a group on the surface.", "series": [{"series": "β-hydride elimination, as the crystal changes (reaction: C₂H₅* → H* + C₂H₄(g); face: (110); cover of the other sites: none; site: two bonded surface atoms; other atom's group: nothing)", "what_changes": "the crystal", "here": "GaP, at two bonded surface atoms (Ga–C₂H₅ and bare P)"}, {"series": "β-hydride elimination, as the face changes (reaction: C₂H₅* → H* + C₂H₄(g); crystal: GaP; cover of the other sites: none; other atom's group: nothing)", "what_changes": "the face", "here": "(110), at two bonded surface atoms (Ga–C₂H₅ and bare P)"}, {"series": "β-hydride elimination, as the reaction changes (crystal: GaP; face: (110); cover of the other sites: none; site: two bonded surface atoms; other atom's group: nothing)", "what_changes": "the reaction", "here": "C₂H₅* → H* + C₂H₄(g), at two bonded surface atoms (Ga–C₂H₅ and bare P)"}], "method": {"slab": "The slab has 5 atomic layers, and was built at the bulk's r²SCAN+rVV10 lattice constants. Its lowest layer is held, as is the underside's ending of H. The top's reconstruction and cover were chosen, and weren't tested against others. For this record DFT relaxed all but the 24 held atoms of the slab's 79 (Ga₃₀P₃₀C₂H₁₇), in a periodic cell of 11.53 by 10.87 Å at 90° (1.25 nm²) that is 25 Å high.", "dft": "Plane-wave PAW DFT in our DFT code, with a cutoff of 510 eV (around which the plane waves fade out), a 2×2 mesh of k-points shifted from Γ by 0.5 and 0.5 of a step, Gaussian smearing of 0.02 eV and a dipole correction. Each gas is one molecule in a box, at the same cutoff. Structures were converged on r²SCAN+rVV10's own forces, to 0.03 eV/Å unless a doubt says otherwise, by our optimiser, in which a learned potential only chooses the next point. Each energy is then a single point with a search for lower electronic states, magnetic ones included. The values in HSE06-D3(BJ), rev-vdW-DF2 and RPBE are such single points on r²SCAN+rVV10's structures, and not those methods' own minima or saddles. RPBE has no dispersion term, so can put a state that dispersion binds, as it does a large adsorbed molecule, far too high.", "search": "Paths were searched with the potential PET-MAD (PET-MAD-S 1.6, learned from r²SCAN without spin), with D3(BJ) added. From 4 choices of reacting atoms it relaxed 99 poses with the bonds half made, tried to climb from 14 of them to saddles, and drove the bonds from 10 other starts, and found 10 paths, repeats included. The choices were of these sorts: the group's β H atom goes to the Ga atom that bore the alkyl; the group's β H atom goes to a surface P atom that is bonded to its site; the group's β H atom goes to a surface Ga atom that is two bonds from its site. 2 of the lowest paths were then tried in DFT. The record gives one that runs downhill from the gas if there is one, and otherwise the lowest, preferring those without side reactions. Each saddle has a negative curvature in DFT, and was followed down on both sides. A lower path, or another reaction altogether, may exist.", "zero_point_terms": "They are harmonic, from the vibrations of 13 atoms at and around the reacting bonds, with all the others held. Each is for r²SCAN+rVV10's own states, and needn't suit a method whose value is between others.", "warnings": "The optimiser's points go through the program's interface for dynamics, which can warn of a trajectory's energy whenever the search jumps to an unrelated structure. A real change of electronic state at a given structure shows against its single point, and is then listed as a doubt."}, "known_errors": ["Too few measurements were found to check this sort of step. Against 2 barriers to ethylene's leaving from ethyl groups on Si(001), with and without Ge, with zero-point terms added and the lowest of our mechanisms for each, r²SCAN+rVV10 was off by 0.06 eV on average (3% of their mean size), and too high in 1. On the same structures the error was 0.17 eV (9%) in HSE06-D3(BJ), 0.16 eV (8%) in rev-vdW-DF2, 0.59 eV (31%) in RPBE. Both references rest on desorption peaks with an assumed prefactor, and are uncertain by about 15%.", "In 94 random steps of this kind, a second search with two to four times the tries found a path more than 0.1 eV lower, or one with no barrier, in 6, where barriers averaged 1.0 eV. Six slower ones hadn't ended, and neither search can find a mechanism that wasn't among its routes.", "On our structures, mostly of non-metals, VASP's single points repeated 133 of r²SCAN+rVV10's barriers to 0.008 eV on average (1% of their mean size), and 159 reaction energies to 0.012 eV (1%). A finer k-mesh moved such values by under 0.01 eV on average (under 1%), and by 0.17 eV at most.", "Energies are electronic ones, extrapolated to no smearing, with no zero-point, thermal or entropy terms and no spin–orbit coupling. They hold for this slab and coverage, and the slab's size wasn't varied for this case."], "reacting_bonds": {"site_and_mechanism": "the group's β H atom goes to a surface P atom that is bonded to its site", "bonds_to_form": ["H77–P3"], "bonds_to_break": ["C74–H77"], "bonds_free_to_break_or_stay": ["Ga5–C74", "Ga5–C73"]}, "outcome": "One saddle was found on the path. The path's largest rise is from the surface before the step to the products apart.", "values": [{"quantity": "barrier", "definition": "The energy of the saddle less that of the surface before the step.", "eV": {"r²SCAN+rVV10": 1.12, "HSE06-D3(BJ)": 1.16, "rev-vdW-DF2": 1.16, "RPBE": 1.22}, "agreement": "The slab's 3 methods with dispersion span 0.04 eV, or 4% of r²SCAN+rVV10's value.", "zero_point_term_to_add_eV": {"r²SCAN+rVV10": -0.18}}, {"quantity": "reverse barrier", "definition": "The energy of the saddle less that of the path's end.", "eV": {"r²SCAN+rVV10": 0.5, "HSE06-D3(BJ)": 0.52, "rev-vdW-DF2": 0.45, "RPBE": 0.52}, "agreement": "The slab's 3 methods with dispersion span 0.07 eV, or 14% of r²SCAN+rVV10's value.", "zero_point_term_to_add_eV": {"r²SCAN+rVV10": -0.03}}, {"quantity": "largest rise", "definition": "Each method's own largest rise from one state to a later one, between the reactants and the products, among the states that it calculated. In r²SCAN+rVV10 it's from the surface before the step to the products apart.", "eV": {"r²SCAN+rVV10": 1.2, "HSE06-D3(BJ)": 1.26, "rev-vdW-DF2": 1.16, "RPBE": 1.22}, "agreement": "The slab's 3 methods with dispersion span 0.10 eV, or 8% of r²SCAN+rVV10's value.", "zero_point_term_to_add_eV": {"r²SCAN+rVV10": -0.15}}, {"quantity": "reaction energy", "definition": "The energy of the products apart less that of the surface before the step. It's negative where the step releases energy. The surface after was relaxed from this path's end, and may not be in its lowest form.", "eV": {"r²SCAN+rVV10": 1.2, "HSE06-D3(BJ)": 1.26, "rev-vdW-DF2": 1.05, "RPBE": 0.66}, "agreement": "The slab's 3 methods with dispersion agree on the sign, and span 0.21 eV, or 17% of r²SCAN+rVV10's value. RPBE, without dispersion, has the same sign as r²SCAN+rVV10.", "zero_point_term_to_add_eV": {"r²SCAN+rVV10": -0.15}}, {"quantity": "reaction energy before anything leaves", "definition": "The energy of the path's end less that of the surface before the step.", "eV": {"r²SCAN+rVV10": 0.62, "HSE06-D3(BJ)": 0.64, "rev-vdW-DF2": 0.71, "RPBE": 0.7}, "agreement": "The slab's 3 methods with dispersion agree on the sign, and span 0.09 eV, or 15% of r²SCAN+rVV10's value. RPBE, without dispersion, has the same sign as r²SCAN+rVV10.", "zero_point_term_to_add_eV": {"r²SCAN+rVV10": -0.15}}, {"quantity": "desorption energy of what leaves", "definition": "The energy of the products apart less that of the path's end. It includes the surface's relaxation afterwards, and no barrier to it was searched for.", "eV": {"r²SCAN+rVV10": 0.58, "HSE06-D3(BJ)": 0.62, "rev-vdW-DF2": 0.34, "RPBE": -0.05}, "agreement": "The slab's 3 methods with dispersion agree on the sign, and span 0.28 eV, or 48% of r²SCAN+rVV10's value. RPBE, without dispersion, has the opposite sign to r²SCAN+rVV10.", "zero_point_term_to_add_eV": {"r²SCAN+rVV10": 0.0}}], "rate_constants": {"about": "log₁₀ of rates in s⁻¹ over one saddle at one site, by harmonic transition-state theory. Each takes its method's energies, and r²SCAN+rVV10's quantum vibrations of the atoms that the zero-point terms cover, with those under 50 cm⁻¹ raised to that. The spread is that of the methods with dispersion. It isn't the whole error, since tunnelling, other paths, anharmonic motion and the other atoms' entropy are left out. None is given where a barrier is too low for the theory, or from a molecule that the method binds by under 3kT. They haven't been checked against measurements, and aren't rates of growth or etching.", "tables": [{"of": "From the surface before the step over the saddle.", "rates": [{"celsius": 400, "log10_per_second": {"r²SCAN+rVV10": 5.2, "HSE06-D3(BJ)": 4.9, "rev-vdW-DF2": 5.0, "RPBE": 4.5}, "spread_in_decades": 0.3}, {"celsius": 550, "log10_per_second": {"r²SCAN+rVV10": 6.6, "HSE06-D3(BJ)": 6.3, "rev-vdW-DF2": 6.4, "RPBE": 6.0}, "spread_in_decades": 0.3}, {"celsius": 700, "log10_per_second": {"r²SCAN+rVV10": 7.5, "HSE06-D3(BJ)": 7.3, "rev-vdW-DF2": 7.3, "RPBE": 7.0}, "spread_in_decades": 0.2}]}, {"of": "Backwards from the path's end over the saddle. The molecule can desorb instead, so this doesn't rank gases by how readily they react.", "rates": [{"celsius": 400, "log10_per_second": {"r²SCAN+rVV10": 8.6, "HSE06-D3(BJ)": 8.5, "rev-vdW-DF2": 9.0, "RPBE": null}, "spread_in_decades": 0.5}, {"celsius": 550, "log10_per_second": {"r²SCAN+rVV10": 9.3, "HSE06-D3(BJ)": 9.1, "rev-vdW-DF2": 9.6, "RPBE": null}, "spread_in_decades": 0.5}, {"celsius": 700, "log10_per_second": {"r²SCAN+rVV10": 9.7, "HSE06-D3(BJ)": 9.6, "rev-vdW-DF2": 10.0, "RPBE": null}, "spread_in_decades": 0.4}]}]}, "states": {"about": "All of these are r²SCAN+rVV10's, unless a key names another method. An atom's number is its place in the cell, and a bonded neighbour is any atom within about 1.3 times the sum of the covalent radii, which at a saddle can be a mere contact. Energies count from the surface before the step, with any arriving gas far away. An imaginary wavenumber is from DFT's curvature along a direction that the optimiser's model gave, so its size is a lower limit. Stiff vibrations are the harmonic ones above 1300 cm⁻¹, of the atoms around the reacting bonds alone. Atoms' moments are Hirshfeld's. A slab's gap and edges are those of the whole thin slab at its k-points, surface states and underside included, so they aren't the material's own. Those points omit Γ, so they can overstate even the slab's gap, and serve only to compare states. Where a molecule has no bound empty level, its LUMO is a state of its box. The dipole is the whole cell's, and is positive where its positive end is on top.", "in_order": [{"state": "the surface before the step", "is": "a minimum", "energy_eV": 0.0, "lengths_Å": {"H77–P3": 3.24, "C74–H77": 1.09, "Ga5–C74": 2.9, "Ga5–C73": 1.97}, "bonded_neighbours_Å": {"P3": "Ga6 2.30, Ga15 2.34, Ga5 2.45", "Ga5": "C73 1.97, P2 2.35, P17 2.40, P3 2.45", "C73": "H78 1.09, H79 1.09, C74 1.53, Ga5 1.97", "C74": "H76 1.09, H75 1.09, H77 1.09, C73 1.53", "H77": "C74 1.09"}, "bader_charges_e": {"P3": -0.67, "Ga5": 1.02, "C73": -0.34, "C74": 0.05, "H77": -0.03}, "moments_muB": {"cell": 1.0, "P3": 0.64}, "gap_eV": {"r²SCAN+rVV10": 0.68, "HSE06-D3(BJ)": 1.14}, "band_edges_from_the_vacuum_eV": {"r²SCAN+rVV10": {"highest_filled": -5.63, "lowest_empty": -4.95}, "HSE06-D3(BJ)": {"highest_filled": -5.88, "lowest_empty": -4.74}}, "dipole_e_Å": -0.18}, {"state": "the path's start", "is": "a minimum", "energy_eV": 0.0, "lengths_Å": {"H77–P3": 3.18, "C74–H77": 1.09, "Ga5–C74": 2.91, "Ga5–C73": 1.97}}, {"state": "the saddle", "is": "a saddle", "energy_eV": 1.12, "lengths_Å": {"H77–P3": 1.55, "C74–H77": 1.67, "Ga5–C74": 2.85, "Ga5–C73": 2.05}, "angles_deg": {"C74–H77–P3": 136}, "imaginary_wavenumber_per_cm": 858, "stiff_vibrations_per_cm": [1437, 1468, 1514, 3037, 3105, 3112, 3200], "bonded_neighbours_Å": {"P3": "H77 1.55, Ga6 2.31, Ga15 2.35, Ga5 2.39", "Ga5": "C73 2.05, P17 2.35, P2 2.36, P3 2.39", "C73": "H78 1.09, H79 1.09, C74 1.46, Ga5 2.05", "C74": "H75 1.08, H76 1.08, C73 1.46", "H77": "P3 1.55"}, "bader_charges_e": {"P3": -0.57, "Ga5": 0.99, "C73": -0.29, "C74": -0.09, "H77": -0.09}, "moments_muB": {"cell": 1.0, "C74": 0.4, "P3": 0.21}, "gap_eV": {"r²SCAN+rVV10": 1.16, "HSE06-D3(BJ)": 1.63}, "dipole_e_Å": 0.0}, {"state": "the path's end", "is": "a minimum", "energy_eV": 0.62, "lengths_Å": {"H77–P3": 1.42, "C74–H77": 3.41, "Ga5–C74": 2.82, "Ga5–C73": 2.04}, "stiff_vibrations_per_cm": [1439, 1477, 2400, 3034, 3100, 3137, 3233], "bonded_neighbours_Å": {"P3": "H77 1.42, Ga6 2.33, Ga15 2.37, Ga5 2.45", "Ga5": "C73 2.04, P2 2.36, P17 2.40, P3 2.45", "C73": "H78 1.09, H79 1.09, C74 1.45, Ga5 2.04", "C74": "H76 1.08, H75 1.08, C73 1.45", "H77": "P3 1.42"}, "bader_charges_e": {"P3": -0.12, "Ga5": 0.99, "C73": -0.3, "C74": -0.09, "H77": -0.49}, "moments_muB": {"cell": 1.0, "C74": 0.6}, "gap_eV": {"r²SCAN+rVV10": 0.62, "HSE06-D3(BJ)": 1.11}, "dipole_e_Å": -0.17}, {"state": "the surface after the step", "is": "a minimum", "lengths_Å": {"H77–P3": 1.42}, "stiff_vibrations_per_cm": [2399], "bonded_neighbours_Å": {"P3": "H77 1.42, Ga6 2.33, Ga15 2.38, Ga5 2.44", "Ga5": "P2 2.36, P17 2.38, P3 2.44", "H77": "P3 1.42"}, "bader_charges_e": {"P3": -0.11, "Ga5": 0.63, "H77": -0.49}, "moments_muB": {"cell": 1.0, "Ga5": 0.52}, "gap_eV": {"r²SCAN+rVV10": 0.85, "HSE06-D3(BJ)": 1.15}, "band_edges_from_the_vacuum_eV": {"r²SCAN+rVV10": {"highest_filled": -4.62, "lowest_empty": -3.78}, "HSE06-D3(BJ)": {"highest_filled": -4.7, "lowest_empty": -3.55}}, "dipole_e_Å": -0.16}, {"state": "the leaving gas", "is": "a molecule of C₂H₄", "stiff_vibrations_per_cm": [1383, 1473, 1685, 3121, 3138, 3196, 3226], "bonded_neighbours_Å": {"C73": "H78 1.08, H79 1.08, C74 1.32", "C74": "H76 1.08, H75 1.08, C73 1.32"}, "bader_charges_e": {"C73": -0.03, "C74": -0.03}, "homo_lumo_gap_eV": {"r²SCAN+rVV10": 6.24, "HSE06-D3(BJ)": 7.1}}]}, "structures": {"about": "Positions in Å of the reacting groups and the atoms that hold them, with the vacuum along +z. The slab is periodic in its plane, so two bonded atoms may be printed a cell apart. The minima and saddles are r²SCAN+rVV10's.", "the path's start": "P2 3.82 1.10 15.18; P3 7.63 1.41 14.83; Ga5 5.56 2.69 15.13; Ga6 9.72 2.32 14.54; Ga15 7.67 -0.07 13.02; P17 5.77 3.96 13.11; C73 5.73 3.66 16.85; C74 6.05 2.71 18.00; H75 6.11 3.24 18.95; H76 5.29 1.93 18.10; H77 7.01 2.20 17.85; H78 6.49 4.43 16.74; H79 4.78 4.17 17.01", "the saddle": "P2 3.87 1.14 15.16; P3 7.67 1.36 14.84; Ga5 5.67 2.66 14.97; Ga6 9.74 2.34 14.53; Ga15 7.69 -0.15 13.04; P17 5.74 4.03 13.06; C73 6.07 3.25 16.89; C74 6.71 2.12 17.57; H75 7.68 2.25 18.03; H76 6.09 1.33 17.97; H77 7.42 1.20 16.36; H78 6.68 4.15 16.86; H79 5.07 3.47 17.28", "the path's end": "P2 3.84 1.10 15.19; P3 7.66 1.37 14.87; Ga5 5.59 2.67 15.11; Ga6 9.75 2.34 14.54; Ga15 7.68 -0.09 13.00; P17 5.76 3.97 13.10; C73 5.77 3.63 16.90; C74 6.06 2.62 17.89; H75 7.08 2.34 18.12; H76 5.27 2.03 18.35; H77 7.85 0.47 15.94; H78 6.55 4.38 16.76; H79 4.80 4.12 17.03"}, "run_times": ["relaxations with the learned potential PET-MAD and D3(BJ) (79 atoms): 31 s on 8 vCPUs (AMD EPYC).", "search for the step's paths with the learned potential PET-MAD and D3(BJ) (79 atoms): 1,387 s on 16 vCPUs (Intel Xeon).", "r²SCAN+rVV10 relaxation in our DFT code, with the learned potential PET-MAD choosing the steps, 2 runs (73 to 79 atoms): 453 to 776 s each on 16 vCPUs (Intel Xeon).", "r²SCAN+rVV10 single point in our DFT code, with a search for lower electronic states, 5 runs (73 to 79 atoms): 195 to 236 s each on 16 vCPUs (AMD EPYC, Intel Xeon, Intel Xeon 6975P-C).", "r²SCAN+rVV10 search for saddles and their ends in our DFT code, with the learned potential PET-MAD choosing the steps (79 atoms): 4,768 s on 16 vCPUs (Intel Xeon).", "r²SCAN+rVV10 relaxation of a molecule in our DFT code, with the learned potential PET-MAD choosing the steps (6 atoms): 22 s on 8 vCPUs (AMD EPYC).", "r²SCAN+rVV10 single point of a molecule in our DFT code, with a search for lower electronic states (6 atoms): 27 s on 8 vCPUs (AMD EPYC).", "rev-vdW-DF2 single point of a molecule in our DFT code, with a search for lower electronic states (6 atoms): 17 s on 8 vCPUs (AMD EPYC 9755).", "RPBE single point of a molecule in our DFT code, with a search for lower electronic states (6 atoms): 14 s on 8 vCPUs (Intel Xeon).", "HSE06-D3(BJ) single point of a molecule in our DFT code, with a search for lower electronic states (6 atoms): 12 s on 8 vCPUs (AMD EPYC 9755).", "rev-vdW-DF2 single point in our DFT code, with a search for lower electronic states (79 atoms): 244 s on 16 vCPUs (Intel Xeon).", "RPBE single point in our DFT code, with a search for lower electronic states (79 atoms): 76 s on 16 vCPUs (AMD EPYC).", "HSE06-D3(BJ) single point in our DFT code, with a search for lower electronic states (79 atoms): 22 s on one H100.", "rev-vdW-DF2 single points on 3 structures in our DFT code, with a search for lower electronic states (79 atoms): 562 s on 16 vCPUs (Intel Xeon).", "RPBE single points on 3 structures in our DFT code, with a search for lower electronic states (79 atoms): 325 s on 16 vCPUs (Intel Xeon).", "HSE06-D3(BJ) single points on 3 structures in our DFT code, with a search for lower electronic states (79 atoms): 61 s on one H100.", "r²SCAN+rVV10 force constants by finite differences in our DFT code, 4 runs (73 to 79 atoms): 1,100 to 4,559 s each on 16 vCPUs (AMD EPYC, Intel Xeon).", "r²SCAN+rVV10 force constants by finite differences in our DFT code (6 atoms): 90 s on 8 vCPUs (AMD EPYC)."]}